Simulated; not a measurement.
{"fragment": "Al(C2H5)3", "formula": "AlC6H15", "covered_by": "CH3*, 12 in the cell, or 8.8 a nm²", "face": "γ-TiAl(110)", "about": "Part of a network of reactions for the thermal atomic layer deposition of TiAl on itself. The slab was cut from the crystal at rev-vdW-DF2's lattice (a = 2.808, c = 4.064 Å), and is 8.4 Å thick, with its lowest 57% of atoms held and Al outermost. Its indices are those of the usual four-atom cell, whose a is √2 times that one. In rev-vdW-DF2 it had the lowest surface energy, by only 1 to 3%, of 8 endings of 5 low-index faces that aren't polar, each in its smallest cell, at chemical potentials midway between those of the film's equilibria with its two neighbouring solids. In rev-vdW-DF2's tests of this slab with Cl, CO and an adatom, a finer k-mesh than the energies' moved an energy of adsorption by up to 0.02 eV (1.3%), a wider cell (where the site was the same) by 0.02 eV (1.4%), and more held layers by 0.09 eV (6.0%), where the percentages are of those energies' mean size. The film is taken to be this form of the crystal, though it may grow in another, or be amorphous. The clean slab has no moment in rev-vdW-DF2, but r²SCAN+rVV10 has a magnetic state that is 5 meV an atom lower, which isn't used.", "method": "Plane-wave PAW DFT in our DFT code. rev-vdW-DF2 made the structures and vibrations, from starts that learned potentials proposed, and r²SCAN+rVV10, optB88-vdW and RPBE are single points on those structures. optB88-vdW is close kin to rev-vdW-DF2, so their agreement shows little. RPBE has no dispersion, so it binds large fragments too weakly, to the slab and to each other. A star marks what is adsorbed. Energies are electronic, with no zero-point energy unless they say so. PET-MAD ran with D3 dispersion. The slab is Al48Ti36, with its lowest 48 atoms held, in a cell of 1.37 nm² by 30 Å, with a dipole correction. Its k-mesh is 2×2 shifted for structures and 3×3 for energies, which are extrapolated from a Gaussian smearing of 0.2 eV. Each energy had a search for lower electronic states. rev-vdW-DF2's also tested for a magnet, and the other methods have spin only where it found one. In a bond or a structure the slab's atoms are marked (s) and the layer's (l), and z is from the slab's highest atom under the layer alone. Atoms count as bonded within 1.22 times the sum of their covalent radii plus 0.1 Å, and hollows of different stacking aren't told apart. Wavenumbers are with the slab held still, so by the reduced mass the stretch of a bond to one of its atoms is too low, by up to about half where that atom is much the lighter. The layer is held still too, so the stretch of a heavy atom's bond to one of its light atoms can be several times too low. The layer's copies are spectators, and whatever the equation names is added to them. Every structure has that same count, which stay whole on the slab but are arranged anew, and its energy is taken against the layer alone, as its own search arranged it, which needn't be the lowest way. What is added can squeeze the spectators into the rest of a small cell, which can cost more than on a wide face at this coverage. Only a metal atom that is added, bare or in a complex, may bond to spectators, and not if one of its ligands is their like. Any other bond to one counts as another species, and so as another step. Whether such a layer would form, or last at a process's temperature, isn't tested here.", "the_layer_alone_in_rev-vdW-DF2": {"copies_by_their_bonds": {"C to 1 Al": 10, "C to 1 Al and 2 Ti; H to 1 Ti (×2)": 2}, "it_rebuilds_the_face": "It moves atoms of the slab by up to about 1.5 Å."}, "known_errors": ["Against 9 binding energies of H, O and small molecules on Ru, Rh and Ir, derived from measurements, the mean absolute error was 0.33 eV (29% of the mean size) in rev-vdW-DF2, 0.49 (43%) in r²SCAN+rVV10, 0.33 (29%) in optB88-vdW and 0.29 (25%) in RPBE. In rev-vdW-DF2, all of them were too strong. RPBE's error is mostly that of NH₃ and two alkanes, which it binds too weakly or not at all. In rev-vdW-DF2, 7 differences between them of over 0.2 eV (0.61 on average) were 25% off, and 100% had the right sign. So rev-vdW-DF2 missed our pass mark (0.2 eV and 25%, with differences under 50% off and 85% right in sign). Trends between faces are barely tested. No measured case had a halogen, a precursor or a large ligand, or was on Mo or a compound.", "In all 26 whole reactions that were checked against tabulated enthalpies (of metal halides, carbonyls and RuO₄), all four methods put the way from the gaseous precursor to the film too far uphill, by a mean 1.6 to 1.9 eV a molecule (47% to 57% of the mean size). Their spread doesn't show this error, and how it's shared among the steps is unknown.", "That check is of clean faces. Among spectators only two values were checked, water's binding among O on Ru and CO's barrier to burning among O on Rh (with 0.44 of a layer, against the measured 0.5), and the mean absolute error was 0.18 eV (20% of the mean size) in rev-vdW-DF2, 0.33 (37%) in r²SCAN+rVV10, 0.18 (21%) in optB88-vdW and 0.27 (30%) in RPBE. These are too few for a pass.", "A lower arrangement may exist. A fragment that is no step's reactant has seldom had such a start.", "Of 161 random states and tops on covered faces, a search twice as long from another seed found one lower by over 0.1 eV for 29 (18%), by 1.12 eV at most, and only a higher one for 25. It found one for 1 of the 2 that had none.", "In 14 random cases with no spin in the narrower cells, VASP's r²SCAN+rVV10 gave the saddles' heights over their two ends within 0.008 eV of this program's on average (1.0% of their mean size), and 0.04 eV at worst."], "search": "The learned potential PET-MAD relaxed 112 starts, and then 96 changes to the lowest. The starts brought the free molecule down onto the layer or into a hole in it, or took its poses from the clean face, so a lower form may lie behind a barrier. Some were set aside, as two spectators came within bonding distance (33 starts); one of the slab's atoms left its site (4 starts); it broke up (4 starts); a spectator broke up (1 start). Another learned potential relaxed the lowest again. DFT relaxed 7 of the proposed structures. The given state is from one that was taken from the path of a step.", "reaction": "Al(C2H5)3(g) → Al(C2H5)3*", "its_energy_eV": {"covered": {"rev-vdW-DF2": -0.86, "r²SCAN+rVV10": -1.03, "optB88-vdW": -0.84, "RPBE": 0.92, "range": "1.95 eV, 214% of their mean size (0.19 eV without RPBE)", "signs": "differ, but only by RPBE's"}, "clean": {"rev-vdW-DF2": -1.15, "r²SCAN+rVV10": -1.34, "optB88-vdW": -1.14, "RPBE": 0.12}}, "rise_from_the_clean_face_eV": {"rev-vdW-DF2": 0.28, "r²SCAN+rVV10": 0.31, "optB88-vdW": 0.3, "RPBE": 0.79, "range": "0.51 eV, 121% of their mean size (0.03 eV without RPBE)", "signs": "agree"}, "in_rev-vdW-DF2": {"bonded": "no bond to the slab", "bonded_on_the_clean_face": "Al to 2 Al and 1 Ti; C to 1 Al (×2)", "bonds_to_the_slab_Å": "none, and the nearest contact is 2.55 Å", "own_bonds_Å": {"Al1–C2": 2.0, "C2–C5": 1.53, "Al1–C9": 1.98, "C9–C12": 1.54, "Al1–C16": 1.99, "C16–C19": 1.54}, "bader_charge_e": "not given, as its basins were doubtful", "work_function_eV": {"the_layer_alone": 4.75, "with_it": 4.49}, "wavenumbers_cm-1": "44 49 53 63 73 82 94 101 112 124 138 167 196 199 224 254 259 345 475 542 571 585 627 664 884 895 900 919 933 936 983 986 990 1140 1179 1182 1198 1212 1217 1355 1357 1362 1364 1393 1399 1439 1440 1443 1453 1454 1456 2830 2888 2890 2899 2904 2913 2916 2918 2926 2956 2957 2962 2982 2984 2986", "to_the_nearest_spectators_Å": ["H4–H(l) 2.10", "H3–H(l) 2.15", "H21–H(l) 2.21"], "structure_Å": "Al1 0.00 0.00 3.52; C2 -1.71 -0.29 2.51; H3 -1.64 -1.27 1.99; H4 -1.72 0.46 1.70; C5 -2.99 -0.21 3.34; H6 -3.00 -0.97 4.14; H7 -3.91 -0.39 2.75; H8 -3.10 0.77 3.82; C9 0.23 1.73 4.45; H10 -0.55 1.78 5.24; H11 -0.02 2.57 3.77; C12 1.61 1.97 5.09; H13 1.84 1.21 5.85; H14 2.42 1.93 4.35; H15 1.68 2.95 5.60; C16 0.93 -1.63 4.17; H17 0.52 -2.51 3.63; H18 0.59 -1.77 5.21; C19 2.46 -1.68 4.13; H20 2.92 -0.84 4.69; H21 2.85 -1.62 3.10; H22 2.87 -2.61 4.56; H(l) -1.81 2.55 1.96; H(l) -2.32 -3.30 1.80; H(l) 3.17 -1.97 0.95"}, "notes": ["Al(C2H5)3* is bound differently on the clean face (Al to 2 Al and 1 Ti; C to 1 Al (×2)), so the two faces' values are of unlike states."], "doubts": ["Some of these results are doubtful; see the notes after them."], "notes_on_the_results": {"doubts": ["Al(C2H5)3*, with the layer, moves an atom of the slab by about 1.61 Å, so it doesn't simply lie on the face as that was cut.", "In rev-vdW-DF2 2 of 5 starts of Al(C2H5)3* on the clean face didn't stay as they were. The lowest of those became Al(C2H5)* + 2 C2H5*, 0.29 eV below the given state, which may be short-lived.", "On PET-MAD 59 of 112 starts of Al(C2H5)3* on the clean face broke up, so it may split as it lands. Its state is only the lowest that stayed whole.", "The layer itself may not last. In rev-vdW-DF2 a structure of it in which one of the slab's atoms left its site lay 0.18 eV lower, and was set aside."]}, "run_times": ["a search for a fragment's layers with the learned potential PET-MAD (172 atoms): 9,040 s on 16 vCPUs (AMD EPYC).", "anneals by molecular dynamics, and relaxations with a learned potential, and not DFT (132 atoms): 129 s on one shared H100.", "relaxations with a learned potential, and not DFT, 2 runs (132 to 154 atoms): 2 to 3 s each on one shared H100.", "rev-vdW-DF2 relaxation of a slab in our DFT code, 12 runs (132 to 154 atoms): 113 to 938 s each on 16 vCPUs (AMD EPYC, Intel Xeon).", "rev-vdW-DF2 single point on a slab in our DFT code, with a search for lower electronic states, 4 runs (132 to 154 atoms): 39 to 638 s each on 16 vCPUs (AMD EPYC, Intel Xeon).", "a search for a fragment's poses with the learned potential PET-MAD (106 atoms): 2,260 s on 16 vCPUs (AMD EPYC).", "a search for a fragment's poses among spectators with the learned potential PET-MAD (154 atoms): 2,924 s on 16 vCPUs (Intel Xeon).", "r²SCAN+rVV10 single point on a slab in our DFT code, with a search for lower electronic states, 2 runs (132 to 154 atoms): 203 to 213 s each on 16 vCPUs (AMD EPYC).", "optB88-vdW single point on a slab in our DFT code, with a search for lower electronic states, 2 runs (132 to 154 atoms): 99 to 231 s each on 16 vCPUs (Intel Xeon).", "RPBE single point on a slab in our DFT code, with a search for lower electronic states, 2 runs (132 to 154 atoms): 47 to 48 s each on 16 vCPUs (AMD EPYC).", "rev-vdW-DF2 force constants of an adsorbate by finite differences in our DFT code, 4 runs (154 atoms): 778 to 827 s each on 16 vCPUs (AMD EPYC, Intel Xeon)."]}